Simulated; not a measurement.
{"formula": "K3Ag3As2", "space_group": "R-3m", "property": "point defect", "of": {"defect": "interstitial H"}, "method": {"name": "HSE06 supercell at one k-point, with the atoms held where r²SCAN+rVV10 left them after a search in PBEsol, and corrected for its size", "program": "VASP 6.6.1, with our DFT code for the band gap and the permittivities, and pydefect 0.10.1 for the correction", "known_error": "Hydrogen's levels were 0.09 eV from measured ones on average in eight semiconductors."}, "notes": ["Charges from +1 to −1 were calculated, in a supercell of 48 atoms whose images lie 11.5 Å apart. There, at one mean-value k-point, away from Γ, VASP relaxed eleven defect structures with PBEsol, and then, with r²SCAN+rVV10, the best at each charge that the defect held. A relaxation stops, often at its first step in the second functional, once it is predicted to gain under 4 meV more in the first or 8 meV in the second, and that gain is counted. One that runs out of steps may have up to 50 meV left. The size correction (after Kumagai and Oba) uses a static permittivity of 11.6 to 11.9 by axis.", "Only its likeliest places were calculated, so a lower one may have been missed. Only the nearest neighbours are listed, so longer bonds may be left out.", "The remaining notes are on the crystal's structure and ground state.", "The gap in r²SCAN+rVV10 is typically 20 to 30% too narrow, by our tests."], "structure": {"cell": {"a": 5.909, "c": 21.313}, "sites": [["K", "3a", 0, 0, 0], ["K", "6c", 0, 0, 0.4089], ["Ag", "9d", 0.5, 0, 0.5], ["As", "6c", 0, 0, 0.2557]], "relaxed_in": "r²SCAN+rVV10", "starting_structure": "a measured one from the Crystallography Open Database"}, "values": {"host_band_gap_eV": 1.64, "stable_charges": [1, -1], "transition_levels": [{"charges": "+1/-1", "above_valence_band_eV": 1.26, "below_conduction_band_eV": 0.38}]}, "ground_state": {"method": "r²SCAN+rVV10", "program": "our DFT code", "energy_above_hull_meV_per_atom": 0, "magnetic_order": "none"}, "notes_on_the_results": {"notes": ["VASP then ran HSE06 on four of the defect's structures and on the perfect cell, with the atoms held. Those are the states that were stable in r²SCAN or might become so, and the hybrid hasn't tested any other charge. The valence-band top is the perfect cell's highest level, moved by r²SCAN's step from its k-point to the true top, and the gap of 1.6 eV is HSE06's by our DFT code.", "As the Fermi level rises through the gap, the defect's charge goes from +1 to −1. (+1/−1) lies 1.26 eV above the valence-band top and 0.38 eV below the conduction-band bottom. It takes more than one electron at once (negative U), and there the charge 0 lies 0.27 eV higher.", "Counting from the valence-band top, the study from r²SCAN+rVV10's energies, in the same gap, has (+1/−1) at 1.20 eV.", "At a charge of +1, it has 1 As at 1.60 Å. At a charge of −1, it has 2 Ag at 1.89 Å and 2 K at 2.48 to 2.53 Å."]}, "run_times": {"this_property": ["Our DFT code, r²SCAN single point, 2 runs (8 atoms): 6 s (50 k-points) and 6 s (196 k-points) on 4 vCPUs (AMD EPYC).", "Our DFT code, r²SCAN single point with band energies, 2 runs (8 atoms, 50 k-points): 4 s (bands at 12 k-points) and 7 s (bands at 48 k-points) on 4 vCPUs (AMD EPYC).", "Our DFT code, HSE06 single point with band energies (8 atoms, 108 k-points, bands at 2 k-points): 78 s on 16 vCPUs (AMD EPYC).", "Our DFT code, r²SCAN single point with band energies (8 atoms, 108 k-points, bands at 4 k-points): 8 s on 4 vCPUs (AMD EPYC).", "Our DFT code, r²SCAN DFPT Γ-point phonons, permittivity and Born charges with their ground state (8 atoms, 128 k-points, further k-points of its own for the field's response): 62 s on 16 vCPUs (AMD EPYC).", "pydefect, finite-size charge corrections, 17 runs: 2 to 3 s each on 4 vCPUs, summing to 40 s.", "Its runs, timed or not, include those on the perfect crystal, and the semilocal search for the defect's structures."]}}